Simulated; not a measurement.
{"formula": "Ti3PdPt2In2Al", "space_group": "Amm2", "property": "Bader charges", "method": {"name": "r²SCAN, with Bader's analysis of the density", "program": "our DFT code", "known_error": "In our tests on over 100 crystals, our DFT code's and VASP's mean charges of an element differed by 0.01 e in the median, and by about 0.3 e at most, in perchlorates, where our DFT code's match a calculation with all the electrons."}, "notes": ["A Bader charge is not an oxidation state: in a salt it's usually smaller, and in an alloy it also counts how the atoms share the space.", "Our own script averages the atoms' charges, and gives any maximum of the density on a bond between two like atoms of a non-metal or metalloid to those atoms.", "Electrons between the atoms, as in an electride, count as an atom's unless the density has a maximum there.", "The values leave out spin–orbit coupling.", "The remaining notes are on the crystal's structure and ground state.", "r²SCAN can give a metal moments that are too large, or that the real one lacks, and can choose the wrong order."], "caution": "The crystal's structure or ground state is in some doubt; see the notes after the results.", "structure": {"cell": {"a": 3.102, "b": 12.978, "c": 7.532}, "sites": [["Ti", "2a", 0, 0, 0], ["Ti", "4d", 0, 0.1909, 0.413], ["Pd", "2a", 0, 0, 0.582], ["Pt", "4e", 0.5, 0.1621, 0.1152], ["In", "4e", 0.5, 0.1399, 0.7495], ["Al", "2b", 0.5, 0, 0.3204]], "relaxed_in": "r²SCAN", "starting_structure": "a calculated one from the Open Quantum Materials Database"}, "values": {"mean_charges_e": {"Ti": 1.4, "Pd": -1.74, "Pt": -2.06, "In": 0.03, "Al": 1.61}, "mean_basin_volumes_Å3": {"Ti": 11.0, "Pd": 22.4, "Pt": 25.4, "In": 18.8, "Al": 8.1}}, "ground_state": {"method": "r²SCAN", "program": "our DFT code", "energy_above_hull_meV_per_atom": 30, "magnetic_order": "antiferromagnetic", "kind_of_order_is_decided_in_this_method": false}, "notes_on_the_results": {"notes": ["The remaining notes are on the crystal's structure and ground state.", "The magnetic order is undecided, since the lowest states are too close to rank with confidence."]}, "run_times": {"this_property": ["Our DFT code, r²SCAN single point with Bader charges (18 atoms, 300 k-points, spin-polarised): 89 s on 16 vCPUs (AMD EPYC)."]}}